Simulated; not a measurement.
{"formula": "Cs2OsBr2Cl4", "space_group": "I4/mmm", "property": "magnetic ground state among collinear orders", "method": {"name": "r²SCAN+rVV10", "program": "dft", "known_error": "On insulators without a U in our tests, it told rightly whether a magnet has a net moment or is an antiferromagnet in 124 of 135, missed measured ordered moments by 0.4 μB on average, and gave an order to 9 of 22 that really have none. Its competing phases and elements may have used any of our builds. Put on one zero, their energies agreed within 0.13 meV per atom in nine of ten, but about one magnetic run in fifty ended in another state."}, "notes": ["The moments are spins alone, and a site's is that within a sphere whose radius is about 0.4 of its atom's shortest bond. That holds only a third to three quarters of a 4d or 5d ion's spin.", "The values with spin–orbit coupling rest on a further run, with no atom moved and the spins started along c. All the others leave it out.", "Without a U, the gap in r²SCAN+rVV10 of a compound with moments on an open d shell can be several times too narrow.", "The magnetic orders were compared without spin–orbit coupling, which is strong on Os, and can change which is lowest."], "caution": "Some of these results are doubtful; see the notes after them.", "structure": {"cell": {"a": 7.35, "c": 10.105}, "sites": [["Cs", "4d", 0, 0.5, 0.25], ["Os", "2a", 0, 0, 0], ["Br", "4e", 0, 0, 0.2482], ["Cl", "8h", 0.2252, 0.2252, 0]], "relaxed_in": "r²SCAN+rVV10", "starting_structure": "a calculated one, made by putting other elements into a structure from the Materials Project or the Crystallography Open Database and relaxing it with the learned potential PET-OMat"}, "values": {"magnetic_order": "antiferromagnetic", "kind_of_order_is_decided_in_this_method": true, "net_moment_μB_per_formula_unit": 0.0, "site_moments_μB": {"Os": [1.21, -1.21], "Cl": [0.05, -0.05]}, "with_spin_orbit": {"sizes_of_spin_moments_μB": {"Os": 1.11}}, "without_it_on_the_same_k_points": {"sizes_of_spin_moments_μB": {"Os": 1.21}}, "list_of_orders_from_another_structure_or_filling": [{"order": "the ground state's order (spins opposed in half of the Os–Os pairs at 7.25 Å)", "energy_meV_per_magnetic_atom": -1.5}, {"order": "parallel spins", "energy_meV_per_magnetic_atom": 0}, {"order": "spins opposed in all of the Os–Os pairs at 7.25 Å", "energy_meV_per_magnetic_atom": 2.5}]}, "ground_state": {"method": "r²SCAN+rVV10", "program": "dft", "energy_above_hull_meV_per_atom": 1}, "notes_on_the_results": {"notes": ["By their coarse meshes of k-points, the list's energies can be several meV off.", "The runs in the list of orders had another structure, spin state or filling of the orbitals than the ground state, so their energies don't measure the coupling of its spins.", "Spins are opposed in half of the Os–Os pairs at 7.25 Å and in all at 7.35 Å. The spins form alternating (110) layers, 5.2 Å apart. With its spins parallel, the net moment is 2.00 μB per formula unit, which counts the spin outside the spheres too.", "This is the lowest state found from ten collinear starts. The list's distances and energies, per Os, are from rougher runs with fewer k-points, on one structure close to the final one. With the two compared states relaxed and with the full k-points, this state lies 1.5 meV per Os below parallel spins.", "Parallel spins gain 66 meV per Os on leaving the crystal's symmetry, under which the electrons share a degenerate level's orbitals equally. That comes from filling some of those orbitals rather than others, together with the distortion, and mostly from the filling if the atoms hardly move. The comparison of the orders allows for it.", "By the formula's charges, its Os has four 5d electrons, and in an octahedron spin–orbit coupling usually leaves such an ion with no moment (J = 0). So the real crystal may well have no moments on Os, and no order of them. In our tests K₂OsBr₆ and Ba₂YIrO₆ kept their moments even with the coupling, though both are really non-magnetic (Warzanowski et al., doi:10.1103/PhysRevB.108.125120, 2023; and Hammerath et al., arXiv:1707.06027, 2017)."]}}